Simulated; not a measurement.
{"formula": "C20H12FeN8Pt", "space_group": "P-1", "property": "Bader charges", "method": {"name": "r²SCAN+rVV10, with Bader's analysis of the density", "program": "our DFT code", "known_error": "In our tests on over 100 crystals, our DFT code's and VASP's mean charges of an element differed by 0.01 e in the median, and by about 0.3 e at most, in perchlorates, where our DFT code's match a calculation with all the electrons."}, "notes": ["Sites are numbered by element in the order of the structure's list, and are given only where an element's atoms differ by 0.05 e or more.", "A Bader charge is not an oxidation state: in a salt it's usually smaller, and in an alloy it also counts how the atoms share the space.", "Our own script averages the atoms' charges, and gives any maximum of the density on a bond between two like atoms of a non-metal or metalloid to those atoms.", "The values leave out spin–orbit coupling.", "The remaining notes are on the crystal's structure and ground state.", "The gap in r²SCAN+rVV10 is typically 20 to 30% too narrow, by our tests."], "values": {"mean_charges_e": {"Fe": 1.42, "Pt": 0.62, "C": 0.28, "N": -1.08, "H": 0.09}, "charges_of_unlike_sites_e": {"C1": -0.02, "C2": -0.01, "C3": -0.03, "C4": -0.01, "C5": 0.57, "C6": 0.62, "C7": -0.03, "C8": -0.04, "C9": 0.86, "C10": 0.86, "N1": -0.77, "N2": -1.41, "N3": -0.73, "N4": -1.41, "H1": 0.1, "H2": 0.08, "H3": 0.12, "H4": 0.07, "H5": 0.06, "H6": 0.09}, "mean_basin_volumes_Å3": {"Fe": 7.5, "Pt": 23.2, "C": 10.7, "N": 14.8, "H": 6.5}}, "structure": {"cell": {"a": 7.058, "b": 7.068, "c": 9.916, "alpha": 72.4, "beta": 74.95, "gamma": 89.86}, "sites": [["Fe", "1a", 0, 0, 0], ["Pt", "1e", 0.5, 0.5, 0], ["C", "2i", 0.0571, 0.2393, 0.4907], ["C", "2i", 0.0802, 0.6138, 0.7109], ["C", "2i", 0.0805, 0.3221, 0.3391], ["C", "2i", 0.1308, 0.7806, 0.4091], ["C", "2i", 0.1407, 0.8612, 0.2589], ["C", "2i", 0.213, 0.1738, 0.5536], ["C", "2i", 0.2677, 0.6332, 0.6109], ["C", "2i", 0.295, 0.7168, 0.4618], ["C", "2i", 0.3057, 0.6997, 0.9762], ["C", "2i", 0.3188, 0.3063, 0.9777], ["N", "2i", 0.0161, 0.0916, 0.7896], ["N", "2i", 0.188, 0.8145, 0.9733], ["N", "2i", 0.1968, 0.1073, 0.6946], ["N", "2i", 0.2033, 0.1929, 0.974], ["H", "2i", 0.0635, 0.5477, 0.8275], ["H", "2i", 0.2254, 0.3368, 0.2626], ["H", "2i", 0.2803, 0.8841, 0.176], ["H", "2i", 0.3602, 0.178, 0.4828], ["H", "2i", 0.3908, 0.5798, 0.6544], ["H", "2i", 0.439, 0.7348, 0.3838]], "relaxed_in": "r²SCAN+rVV10", "starting_structure": "a measured one from the Crystallography Open Database"}, "ground_state": {"method": "r²SCAN+rVV10", "program": "our DFT code", "energy_above_hull_meV_per_atom": 250, "magnetic_order": "none"}, "notes_on_the_results": {"notes": ["The basins leave out 3% of the cell, where the density is under 0.001 electrons per bohr³."]}, "run_times": {"this_property": ["Our DFT code, r²SCAN+rVV10 single point with Bader charges (42 atoms, 120 k-points): 34 s on 16 vCPUs (AMD EPYC)."]}}